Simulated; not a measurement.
{"formula": "Ca2Pt4Ge3P", "space_group": "P-4m2", "property": "relaxed structure and formation energy", "method": {"name": "r²SCAN", "program": "our DFT code", "known_error": "On alloys and other crystals with few anions or none in our tests, it missed measured formation enthalpies by 0.05 eV per atom and volumes by 1.5% on average. Its competing phases and elements may have used any of our builds. Put on one zero, their energies agreed within 0.13 meV per atom in nine of ten, but about one magnetic run in fifty ended in another state."}, "notes": ["A learned potential took the relaxation's first steps, and DFT finished it. No distortion of lower symmetry was looked for, except any that an order of spins or orbitals brings, so the crystal may be unstable against one.", "The values with spin–orbit coupling rest on a further run, with no atom moved. All the others leave it out. In our tests on six compounds, our DFT code and VASP differed by 0.01 eV per atom on average in the coupling's effect on the formation energy.", "The hull is built from a list of measured and predicted phases of these elements, in the same method. Most of those were relaxed by a learned potential and then loosely by DFT, which in a few left the potential's cell as it was.", "In our tests the cohesive energies of 22 transition metals missed by 0.4 eV per atom on average, and a compound carries its elements' errors in proportion.", "The states at the Fermi level are averaged over about 0.1 eV.", "A label such as Pt1 counts that element's sites, in the structure's order.", "Our list of phases has no other structure of this formula, so none was compared."], "values": {"formation_energy_eV_per_atom": -0.835, "energy_above_hull_meV_per_atom": 70, "cohesive_energy_eV_per_atom": 5.03, "band_gap_eV": 0.0, "states_at_fermi_level_per_eV_per_atom": 0.43, "unenhanced_sommerfeld_coefficient_mJ_per_K2_per_mol_of_atoms": 1.01, "density_g_per_cm3": 9.92, "volume_Å3_per_atom": 18.58, "magnetic_order": "none", "formation_energy_with_spin_orbit_eV_per_atom": -0.817, "band_gap_with_spin_orbit_eV": 0.0, "states_at_fermi_level_with_spin_orbit_per_eV_per_atom": 0.45, "dimensions_of_bonding": 3, "is_polar": false, "nearest_neighbours_Å": {"Pt–Ge": 2.46, "Pt–P": 2.46, "Ca–Ge": 3.21}, "neighbours": {"Ca": "6 Ge (2 at 3.21 and 4 at 3.34 Å), 2 P at 3.21 Å and 9 Pt (4 at 3.32, 4 at 3.33 and 1 at 3.48 Å) [1 more Ge at 3.77 Å]", "Pt1 and Pt2": "4 Ge at 2.52 Å, 4 Pt at 3.09 Å and 4 Ca at 3.33 Å", "Pt3": "3 Ge (2 at 2.46 and 1 at 2.48 Å), 2 P at 2.46 Å and 5 Ca (4 at 3.32 and 1 at 3.48 Å)", "Ge1": "4 Pt at 2.46 Å and 4 Ca at 3.21 Å", "Ge2": "5 Pt (1 at 2.48 and 4 at 2.52 Å) and 4 Ca at 3.34 Å [1 more Ca at 3.77 Å]", "P": "4 Pt at 2.46 Å and 4 Ca at 3.21 Å"}, "shortest_distances_of_other_pairs_Å": {"Ge–Ge": 3.98}, "lowest_mixture_of_other_formulas": [{"formula": "CaPt2Ge2", "space_group": "P2_1/c", "share_of_atoms": 0.5, "formation_energy_eV_per_atom": -0.848, "structure_is_from": "OQMD"}, {"formula": "CaPtP", "space_group": "Pmc2_1", "share_of_atoms": 0.3, "formation_energy_eV_per_atom": -1.29, "structure_is_from": "the Materials Project"}, {"formula": "PtGe", "space_group": "Pnma", "share_of_atoms": 0.2, "formation_energy_eV_per_atom": -0.471, "structure_is_from": "the Materials Project"}], "energy_above_that_mixture_meV_per_atom": 70}, "structure": {"cell": {"a": 4.369, "c": 9.733}, "sites": [["Ca", "2g", 0, 0.5, 0.2583], ["Pt", "1a", 0, 0, 0], ["Pt", "1b", 0.5, 0.5, 0], ["Pt", "2g", 0, 0.5, 0.6162], ["Ge", "1c", 0.5, 0.5, 0.5], ["Ge", "2g", 0, 0.5, 0.8712], ["P", "1d", 0, 0, 0.5]], "relaxed_in": "r²SCAN", "before_relaxation": {"source": "a calculated one from the Alexandria database", "space_group": "P-4m2", "cell": {"a": 4.385, "c": 9.899}, "sites": [["Ca", "2g", 0, 0.5, 0.2567], ["Pt", "1a", 0, 0, 0], ["Pt", "1b", 0.5, 0.5, 0], ["Pt", "2g", 0, 0.5, 0.6196], ["Ge", "1c", 0.5, 0.5, 0.5], ["Ge", "2g", 0, 0.5, 0.8706], ["P", "1d", 0, 0, 0.5]]}}, "notes_on_the_results": {"notes": ["The formation energy is relative to fcc Ca, fcc Pt, diamond Ge and black P (measured enthalpies usually start from red P or else from white P, which lies higher).", "No lower state came from starting with parallel or opposed spins."]}, "run_times": {"relaxation_and_ground_state": ["The learned potential PET-MAD, first guess at the structure, which DFT may not use (10 atoms): 14 s on 4 vCPUs (AMD EPYC).", "Our DFT code, r²SCAN single point, 9 runs (10 atoms): from 9 s (192 k-points, light settings) to 23 s (192 k-points, spin-polarised, light settings) on 4 vCPUs (AMD EPYC), summing to 2.5 min.", "Our DFT code, r²SCAN single point, 3 runs (20 atoms, spin-polarised, light settings): from 19 s (98 k-points) to 32 s (128 k-points) on 16 vCPUs (AMD EPYC), summing to 70 s.", "Our DFT code, r²SCAN relaxation (10 atoms, 196 k-points, 4 steps): 21 s on 4 vCPUs (AMD EPYC).", "Our DFT code, r²SCAN single point with band energies (10 atoms, 256 k-points, bands at 126 k-points): 15 s on 16 vCPUs (AMD EPYC).", "Our DFT code, r²SCAN single point with density of states (10 atoms, 147 k-points, 1,176-point k-mesh for the density of states): 31 s on 4 vCPUs (AMD EPYC).", "Our DFT code, r²SCAN+SOC single point with density of states (10 atoms, 147 k-points, 1,176-point k-mesh for the density of states): 32 s on 16 vCPUs (AMD EPYC).", "Together these used 45 vCPU-minutes."]}}